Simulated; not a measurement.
{"material": "Y2CH2", "space_group": "P-3m1 (164)", "method": "Plane-wave PAW DFT in our DFT code, on a perfect, fully ordered crystal, which may really be disordered, or stable only at another pressure or temperature. The main method, r²SCAN, relaxed it at 0 K within its space group, and searched its primitive cell for a lower electronic or magnetic state. Its Fermi surface is in r²SCAN, PBEsol, LAK (the meta-GGA of Lebeda, Aschebrock and Kümmel), HSE06 and r²SCAN with spin–orbit coupling, all from that structure and any moments, with no further search. Spin–orbit coupling is left out unless it's named. The interpolated bands were cut into sheets at a row of energies, for a thermal mean at 295 K, and Chambers's formula was summed over the electrons' semiclassical orbits on them, without magnetic breakdown. Except in any section on phonons, the scattering isn't calculated. Every state is assumed to have either the same mean free path λ or the same relaxation time, whose size then cancels from the weak-field Hall coefficient.", "definitions": "The Hall tensor R is that of E = (R B) × J, and is negative for electrons. Its mean is a third of its trace. The Hall density is 1/|eR|, from that mean, and counts the carriers only for a single round pocket. ρλ is the resistivity times an equal path, and its mean is that of the mean conductivity. The Hall mobility is the size of the mean R over the mean resistivity, so in an anisotropic metal it mixes directions. It's left out where the anisotropy is extreme, or puts it above the mobility for every choice of axes. The ballistic conductance is per area of the named plane. x lies along a, y in the plane of a and b, and z at right angles to both.", "tests": "Our tests, as shares of a Hall tensor's largest component (or of 0.5e-10 m³/C, if that is more), for assumed scattering: in the main method, finer meshes and sheets moved about 4,000 metals' tensors at 0 K by a median 0.3%, about one in 100 by over 10%, and the worst by 56%. Our own sum over the triangles stands in for the orbits where the usual sheets failed, where ρλ differs over tenfold between directions, or where the tensors at 0 and 295 K lie very far apart. In PBEsol, VASP with BoltzTraP2 repeated 131 cells of up to 8 atoms within a median 2.5% for equal paths and 5% for equal times, though a tenth were over about 20% off, and the worst 73%. The finer settings moved the mean transverse magnetoresistance at 100 T nm by a median 0.3% of itself and up to 20%, where it's over 0.001%. HSE06's k-mesh is twice as coarse as the others', and neither it nor the phonons' meshes were tested.", "lab_check": "Our Hall coefficients missed their lab check, which was fixed beforehand for equal paths. In 15 nonmagnetic compounds at room temperature, two of them silicides and none an aluminide, the main method's differed from the measured ones by a median 59%, with one sign wrong, and 5 of 14 elements' signs were wrong too. For equal times the compounds' differed by 57%, with no sign wrong. With the phonons' own scattering they differed by 39%, with no sign wrong, in the 14 that gave a value. Most of the measurements are of films or were read off figures, and three doubtful ones were left out. Other studies of three of our worst misses, which we looked for only afterwards, differ from those used by up to tenfold and lie nearer to ours, so these figures may overstate our errors up to twofold.", "doubts": ["Some of these results are doubtful; see the notes after them."], "with_the_phonons'_scattering": "Its phonons weren't calculated, so its stability is unchecked too.", "Hall_coefficient_at_295_K_for_assumed_scattering_1e-10_m3_C": {"r²SCAN": {"equal_mean_free_paths": {"field along a": -57.0, "field along c": -37.5, "mean": -50.5}, "equal_relaxation_times": {"field along a": 75.5, "field along c": 93.7, "mean": 81.6}}, "PBEsol": {"equal_mean_free_paths": {"field along a": -22.8, "field along c": -13.9, "mean": -19.9}, "equal_relaxation_times": {"field along a": 16.0, "field along c": 24.8, "mean": 18.9}}, "LAK": {"equal_mean_free_paths": {"field along a": -110.0, "field along c": -82.4, "mean": -101.0}, "equal_relaxation_times": {"field along a": 262.0, "field along c": 287.0, "mean": 270.0}}, "HSE06": {"equal_mean_free_paths": {"field along a": -129.0, "field along c": -87.2, "mean": -115.0}, "equal_relaxation_times": {"field along a": 290.0, "field along c": 332.0, "mean": 304.0}}, "r²SCAN with spin–orbit coupling": {"equal_mean_free_paths": {"field along a": -57.1, "field along c": -37.5, "mean": -50.5}, "equal_relaxation_times": {"field along a": 75.6, "field along c": 93.8, "mean": 81.7}}}, "its_mean_for_equal_paths": {"sign": "All 5 methods with a value have it negative, though they share that assumption.", "range_across_methods_1e-10_m3_C": 95.1, "as_percent_of_their_mean_size": 140.0, "equal_times_give_the_opposite_sign_in": ["r²SCAN", "PBEsol", "LAK", "HSE06", "r²SCAN with spin–orbit coupling"]}, "by_band_in_r²SCAN_for_equal_paths": {"about": "The bands near the Fermi level, upwards in energy, but for those with next to no part. Two that a screw axis sticks together on a face of the zone count as one.", "bands": [{"percent_of_the_conductivity": 39.8, "part_of_the_mean_Hall_coefficient_1e-10_m3_C": 47.4}, {"percent_of_the_conductivity": 60.2, "part_of_the_mean_Hall_coefficient_1e-10_m3_C": -97.9}]}, "magnetoresistance": {"about": "The rise of the resistivity in a field, in % and to no finer than 0.001, for equal paths. It depends only on the field times the path. A mean is over fields and currents along x, y and z. These values have no lab check.", "transverse_mean": {"r²SCAN": {"100 T nm": 1.3, "1000 T nm": 97.0}, "PBEsol": {"100 T nm": 0.76, "1000 T nm": 55.0}, "LAK": {"100 T nm": 2.2, "1000 T nm": 160.0}, "HSE06": {"100 T nm": 2.4, "1000 T nm": 170.0}, "r²SCAN with spin–orbit coupling": {"100 T nm": 1.4, "1000 T nm": 97.0}}, "longitudinal_mean": {"r²SCAN": {"100 T nm": 0.3, "1000 T nm": 8.8}, "PBEsol": {"100 T nm": 0.2, "1000 T nm": 7.9}, "LAK": {"100 T nm": 0.39, "1000 T nm": 8.5}, "HSE06": {"100 T nm": 0.47, "1000 T nm": 9.6}, "r²SCAN with spin–orbit coupling": {"100 T nm": 0.3, "1000 T nm": 8.8}}, "in_r²SCAN_at_100_T_nm": {"field along x": {"current along x": 0.32, "current along y": 1.5, "current along z": 1.5}, "field along y": {"current along x": 1.5, "current along y": 0.32, "current along z": 1.5}, "field along z": {"current along x": 1.0, "current along y": 1.0, "current along z": 0.28}}}, "Fermi_surface": {"r²SCAN": {"rho_lambda_1e-16_ohm_m2": {"along a": 162.0, "along c": 113.0, "mean": 141.0}, "mean_speed_1e5_m_s": 4.07, "ballistic_conductance_1e15_S_m2": {"(0001)": 0.0617, "(10-10)": 0.0492, "(11-20)": 0.049, "(10-11)": 0.0503}}, "PBEsol": {"rho_lambda_1e-16_ohm_m2": {"along a": 81.0, "along c": 55.4, "mean": 70.2}, "mean_speed_1e5_m_s": 4.52, "ballistic_conductance_1e15_S_m2": {"(0001)": 0.125, "(10-10)": 0.0984, "(11-20)": 0.0978, "(10-11)": 0.1}}, "LAK": {"rho_lambda_1e-16_ohm_m2": {"along a": 326.0, "along c": 239.0, "mean": 291.0}, "mean_speed_1e5_m_s": 3.51, "ballistic_conductance_1e15_S_m2": {"(0001)": 0.0294, "(10-10)": 0.0242, "(11-20)": 0.0241, "(10-11)": 0.0247}}, "HSE06": {"rho_lambda_1e-16_ohm_m2": {"along a": 351.0, "along c": 253.0, "mean": 311.0}, "mean_speed_1e5_m_s": 3.79, "ballistic_conductance_1e15_S_m2": {"(0001)": 0.0277, "(10-10)": 0.0225, "(11-20)": 0.0225, "(10-11)": 0.023}}, "r²SCAN with spin–orbit coupling": {"rho_lambda_1e-16_ohm_m2": {"along a": 162.0, "along c": 113.0, "mean": 141.0}, "mean_speed_1e5_m_s": 4.07, "ballistic_conductance_1e15_S_m2": {"(0001)": 0.0616, "(10-10)": 0.0491, "(11-20)": 0.0489, "(10-11)": 0.0503}}}, "at_0_K": {"Hall_coefficient_1e-10_m3_C": {"r²SCAN": {"equal_mean_free_paths": {"field along a": -62.3, "field along c": -43.4, "mean": -56.0}, "equal_relaxation_times": {"field along a": 75.4, "field along c": 93.5, "mean": 81.4}}, "PBEsol": {"equal_mean_free_paths": {"field along a": -23.3, "field along c": -14.7, "mean": -20.4}, "equal_relaxation_times": {"field along a": 15.7, "field along c": 24.3, "mean": 18.6}}, "LAK": {"equal_mean_free_paths": {"field along a": -165.0, "field along c": -138.0, "mean": -156.0}, "equal_relaxation_times": {"field along a": 280.0, "field along c": 306.0, "mean": 289.0}}, "HSE06": {"equal_mean_free_paths": {"field along a": -187.0, "field along c": -147.0, "mean": -173.0}, "equal_relaxation_times": {"field along a": 309.0, "field along c": 353.0, "mean": 323.0}}, "r²SCAN with spin–orbit coupling": {"equal_mean_free_paths": {"field along a": -62.4, "field along c": -43.4, "mean": -56.1}, "equal_relaxation_times": {"field along a": 75.4, "field along c": 93.7, "mean": 81.5}}}, "largest_change_of_a_component_with_finer_meshes_and_sheets_in_r²SCAN": {"equal_mean_free_paths": {"1e-10_m3_C": 0.07, "percent_of_the_largest_component": 0.1}, "equal_relaxation_times": {"1e-10_m3_C": 0.091, "percent_of_the_largest_component": 0.1}}}, "copper_calculated_likewise": {"Hall_coefficient_at_295_K_1e-10_m3_C": {"with_the_phonons'_scattering": {"r²SCAN": -0.399, "PBEsol": -0.389, "RPBE": -0.477}, "equal_mean_free_paths": {"r²SCAN": -0.357, "PBEsol": -0.358, "LAK": -0.35, "HSE06": -0.375}, "equal_relaxation_times": {"r²SCAN": -0.452, "PBEsol": -0.453, "LAK": -0.444, "HSE06": -0.472}}, "transverse_magnetoresistance_at_100_T_nm_percent": {"r²SCAN": 0.027, "PBEsol": 0.027, "LAK": 0.027, "HSE06": 0.028}}, "structure_in_r²SCAN": {"conventional_cell": {"lengths_A": [3.6651, 3.6651, 6.0047], "angles_deg": [90.0, 90.0, 120.0]}, "primitive_vectors_A": [[3.6651, 0.0, 0.0], [-1.8325, 3.1741, 0.0], [0.0, 0.0, 6.0047]], "fractional_sites": [["Y", 0.3333, 0.6667, 0.2245], ["Y", 0.6667, 0.3333, 0.7755], ["C", 0.0, 0.0, 0.0], ["H", 0.3333, 0.6667, 0.6103], ["H", 0.6667, 0.3333, 0.3897]]}, "notes_on_the_results": {"doubts": ["In LAK and HSE06 its Fermi surface is small, so a slight shift of its bands or slight doping could change these values greatly.", "The mean Hall coefficient's sign depends on the scattering: r²SCAN's for equal paths is the opposite of that for equal times, and so may be wrong."]}, "run_times": ["r²SCAN relaxation of the crystal, with a search for lower electronic states, in our DFT code (5 atoms): 68 s on 32 vCPUs (AMD EPYC 9755).", "r²SCAN Fermi sheets at 295 K, with their orbits in a magnetic field, in our DFT code (5 atoms): 11 s on 16 vCPUs (AMD EPYC).", "r²SCAN Fermi sheets at 0 K, with their orbits in a magnetic field, in our DFT code, 2 runs (5 atoms): 8 to 26 s each on 16 vCPUs (Intel Xeon).", "PBEsol Fermi sheets at 295 K, with their orbits in a magnetic field, in our DFT code (5 atoms): 8 s on 16 vCPUs (AMD EPYC).", "PBEsol Fermi sheets at 0 K, with their orbits in a magnetic field, in our DFT code (5 atoms): 5 s on 16 vCPUs (AMD EPYC).", "LAK Fermi sheets at 295 K, with their orbits in a magnetic field, in our DFT code (5 atoms): 45 s on 16 vCPUs (Intel Xeon).", "LAK Fermi sheets at 0 K, with their orbits in a magnetic field, in our DFT code (5 atoms): 17 s on 16 vCPUs (Intel Xeon).", "HSE06 Fermi sheets at 295 K, with their orbits in a magnetic field, in our DFT code (5 atoms): 23 s on 16 vCPUs (AMD EPYC).", "HSE06 Fermi sheets at 0 K, with their orbits in a magnetic field, in our DFT code (5 atoms): 67 s on 16 vCPUs (Intel Xeon).", "r²SCAN with spin–orbit coupling Fermi sheets at 295 K, with their orbits in a magnetic field, in our DFT code (5 atoms): 38 s on 16 vCPUs (Intel Xeon).", "r²SCAN with spin–orbit coupling Fermi sheets at 0 K, with their orbits in a magnetic field, in our DFT code (5 atoms): 26 s on 16 vCPUs (AMD EPYC 9755)."]}